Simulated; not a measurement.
{"formula": "Co4Ni15Ge", "space_group": "P4/mmm", "property": "orbital make-up of the electronic states", "method": {"name": "r²SCAN, with Löwdin's projections of the states", "program": "our DFT code", "known_error": "In our tests on 61 crystals, our DFT code and VASP agreed within 0.05 eV on a centre and 1 point on a share nine times in ten, but another choice of orbitals often changes a share by 10 to 60% of itself, and typically moves a centre by 0.1 eV, or by 0.3 for an early metal's d and 0.7 for a metal's p."}, "notes": ["Our DFT code projects the states on free atoms' orbitals, made orthogonal by Löwdin's method, and our own script averages over energy, so counts and shares are approximate.", "A shell's centre is the mean energy of the middle 80% of its filled states, over all its element's atoms, and its marks are the means around their 10% and 90% points. Its count includes its share of the bonds, so a formally empty shell has one too.", "Energies are from the Fermi level, and states are counted down to −12 eV, or −17 for Ge 4s and Ge 4p. A shell may have gaps between its marks, so its centre is a mean and needn't be a level. Weight in a distant band can pull a mark far out, and the centre too.", "Densities of states are of both spins, and are converged to about 5%, except beside narrow peaks and in dips. Those at the Fermi level are averaged over about 0.1 eV, so beside a steep edge they take in its tail.", "The rest of the states lies in shells that aren't named, such as most elements' outer s, or in no orbital, as between the atoms. Most metals' empty p shells aren't projected on, so their neighbours' counts and shares take in part of that weight.", "The remaining notes are on the crystal's structure and ground state.", "r²SCAN puts the magnetic metals Cr, Fe and Co too low in energy beside many of their compounds, so one that has been made can seem unstable, most of all where that element is among its competing phases.", "r²SCAN can give a metal moments that are too large, or that the real one lacks, and can choose the wrong order."], "caution": "The crystal's structure or ground state is in some doubt; see the notes after the results.", "values": {"filled_shells": {"Co 3d": {"electrons_per_atom": 7.7, "centre_eV": -3.05, "lower_mark_eV": -5.0, "upper_mark_eV": -0.8}, "Ni 3d": {"electrons_per_atom": 8.8, "centre_eV": -2.46, "lower_mark_eV": -4.5, "upper_mark_eV": -1.0}, "Ge 4s": {"electrons_per_atom": 1.5, "centre_eV": -10.01, "lower_mark_eV": -12.0, "upper_mark_eV": -3.6}, "Ge 4p": {"electrons_per_atom": 3.2, "centre_eV": -5.08, "lower_mark_eV": -7.5, "upper_mark_eV": -1.9}}, "states_at_the_fermi_level_per_eV_per_atom": 0.99, "mean_states_per_eV_per_atom_in_ranges_from_the_fermi_level": {"−1.5 to 0 eV": 1.38, "−0.3 to 0 eV": 0.92, "0 to 0.3 eV": 1.32, "0 to 1.5 eV": 0.78}, "shares_at_the_fermi_level_percent": {"Ni 3d": 58, "Co 3d": 35, "Ge 4p": 1, "the rest": 6}, "states_at_the_fermi_level_per_eV_per_atom_of_its_element": {"Co 3d": 1.72, "Ni 3d": 0.77, "Ge 4s": 0.035, "Ge 4p": 0.18}}, "structure": {"cell": {"a": 3.493, "c": 17.602}, "sites": [["Co", "2g", 0, 0, 0.2018], ["Co", "2g", 0, 0, 0.4014], ["Ni", "1c", 0.5, 0.5, 0], ["Ni", "2e", 0, 0.5, 0.5], ["Ni", "2h", 0.5, 0.5, 0.2014], ["Ni", "2h", 0.5, 0.5, 0.4001], ["Ni", "4i", 0, 0.5, 0.1023], ["Ni", "4i", 0, 0.5, 0.3014], ["Ge", "1a", 0, 0, 0]], "relaxed_in": "r²SCAN", "starting_structure": "a calculated one from the Alexandria database"}, "ground_state": {"method": "r²SCAN", "program": "our DFT code", "energy_above_hull_meV_per_atom": 30, "magnetic_order": "ferromagnetic", "kind_of_order_is_decided_in_this_method": false}, "notes_on_the_results": {"notes": ["Within 1.5 eV of the Fermi level the density of states, per eV and atom and averaged over about 0.1 eV, is highest (3.01) at the lower end of that range. Within 1.5 eV of the Fermi level it is lowest (0.30) at +1.45 eV.", "The remaining notes are on the crystal's structure and ground state.", "The magnetic order is undecided, since the lowest states are too close to rank with confidence."]}, "run_times": {"this_property": ["Our DFT code, r²SCAN single point with density of states, 2 runs (20 atoms, 1,444-point k-mesh for the density of states, spin-polarised): 6.2 min (675 k-points) and 8.2 min (300 k-points) on 16 vCPUs."]}}